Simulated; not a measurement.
{"series": "Ta(CH3)3Cl2* + H* → Ta(CH3)3Cl* + HCl*, on the clean faces of conductors", "what_changes": "the face", "about": "These values are gathered from the members' own records, and the series may have further members that aren't given here. A pair of members is compared in the methods that have both. The methods disagree on it if two put it in opposite orders, each by more than any stated margin, and it's otherwise too close to tell if one is within that margin. Signs are counted likewise. A percentage is null where the mean size is within the margin. Agreement between methods doesn't show that they're right.", "quantities": [{"quantity": "the reaction's energy, in eV", "methods_and_checks": ["Plane-wave PAW DFT. rev-vdW-DF2 made the structures and vibrations, from starts that learned potentials proposed, and r²SCAN+rVV10, optB88-vdW and RPBE are single points on those structures. optB88-vdW is close kin to rev-vdW-DF2, so their agreement shows little, and RPBE has no dispersion, so it binds large fragments too weakly. A star marks what is adsorbed. Each fragment is alone in its cell on a clean face, where a film that grows is crowded and rough. Energies are electronic, with no zero-point energy unless they say so. Against 9 binding energies of H, O and small molecules on Ru, Rh and Ir, derived from measurements, the mean absolute error was 0.33 eV (29% of the mean size) in rev-vdW-DF2, 0.49 (43%) in r²SCAN+rVV10, 0.33 (29%) in optB88-vdW and 0.29 (25%) in RPBE. In rev-vdW-DF2, all of them were too strong. RPBE's error is mostly that of NH₃ and two alkanes, which it binds too weakly or not at all. In rev-vdW-DF2, 7 differences between them of over 0.2 eV (0.61 on average) were 25% off, and 100% had the right sign. So rev-vdW-DF2 missed our pass mark (0.2 eV and 25%, with differences under 50% off and 85% right in sign). Trends between faces are barely tested. No measured case had a halogen, a precursor or a large ligand, or was on Mo or a compound. In all 26 whole reactions that were checked against tabulated enthalpies (of metal halides, carbonyls and RuO₄), all four methods put the way from the gaseous precursor to the film too far uphill, by a mean 1.6 to 1.9 eV a molecule (47% to 57% of the mean size). Their spread doesn't show this error, and how it's shared among the steps is unknown."], "members": [{"member": "Al₃Ta(110)", "note": "Ta(CH3)3Cl2* is taken as it lands from the gas, with no full bond from its Ta to the slab. A form with one may be much lower, and may be the one in which it lands on another face. ", "rev-vdW-DF2": -0.54, "r²SCAN+rVV10": -0.51, "optB88-vdW": -0.3, "RPBE": 0.1}, {"member": "TaSi₂(10-12)", "rev-vdW-DF2": 1.33, "r²SCAN+rVV10": 1.45, "optB88-vdW": 1.3, "RPBE": 0.54}], "agreement": {"margin": 0.05, "all methods but RPBE": {"on_each_member's_sign": {"agree": 2, "disagree": 0}, "on_each_pair's_order": {"agree": 1, "disagree": 0}}, "all methods": {"on_each_member's_sign": {"agree": 1, "disagree": 1}, "on_each_pair's_order": {"agree": 1, "disagree": 0}}, "r²SCAN+rVV10 against rev-vdW-DF2": {"on_each_member's_sign": {"agree": 2, "disagree": 0}, "on_each_pair's_order": {"agree": 1, "disagree": 0}, "mean_difference": 0.075, "mean_absolute_difference_as_percent_of_the_mean_size": 8.0, "mean_absolute_difference_in_changes_between_members_as_percent_of_their_mean_size": 4.8}, "optB88-vdW against rev-vdW-DF2": {"on_each_member's_sign": {"agree": 2, "disagree": 0}, "on_each_pair's_order": {"agree": 1, "disagree": 0}, "mean_difference": 0.105, "mean_absolute_difference_as_percent_of_the_mean_size": 14.4, "mean_absolute_difference_in_changes_between_members_as_percent_of_their_mean_size": 14.4}, "RPBE against rev-vdW-DF2": {"on_each_member's_sign": {"agree": 1, "disagree": 1}, "on_each_pair's_order": {"agree": 1, "disagree": 0}, "mean_difference": -0.075, "mean_absolute_difference_as_percent_of_the_mean_size": 76.5, "mean_absolute_difference_in_changes_between_members_as_percent_of_their_mean_size": 76.5}}}, {"quantity": "the barrier, as the rise from the reactants to the highest of them, the top and the products, in eV", "methods_and_checks": ["Plane-wave PAW DFT. rev-vdW-DF2 made the structures and vibrations, from starts that learned potentials proposed, and r²SCAN+rVV10, optB88-vdW and RPBE are single points on those structures. optB88-vdW is close kin to rev-vdW-DF2, so their agreement shows little, and RPBE has no dispersion, so it binds large fragments too weakly. A star marks what is adsorbed. Each fragment is alone in its cell on a clean face, where a film that grows is crowded and rough. Energies are electronic, with no zero-point energy unless they say so. Against 15 barriers of small molecules on Ru, Rh, Ir and NiAl, derived from measurements (three are those of functionals that match molecular beams, one of them RPBE), the mean absolute error was 0.41 eV (46% of the mean size) in rev-vdW-DF2, 0.50 (55%) in r²SCAN+rVV10, 0.35 (39%) in optB88-vdW and 0.16 (18%) in RPBE. On average rev-vdW-DF2 put the 7 from the gas 0.56 eV (77%) too low, the 5 splittings on the surface 0.29 eV (31%) too low and the 3 recombinations 0.28 eV (22%) too high. In rev-vdW-DF2, 29 differences between them of over 0.2 eV (0.87 on average) were 58% off, and 86% had the right sign. So rev-vdW-DF2 missed our pass mark (0.2 eV and 25%, with differences under 50% off and 85% right in sign). RPBE met it. Trends between faces are barely tested. No measured case had a halogen, a precursor or a large ligand, or was on Mo or a silicide. In all 26 whole reactions that were checked against tabulated enthalpies (of metal halides, carbonyls and RuO₄), all four methods put the way from the gaseous precursor to the film too far uphill, by a mean 1.6 to 1.9 eV a molecule (47% to 57% of the mean size). Their spread doesn't show this error, and how it's shared among the steps is unknown."], "members": [{"member": "Al₃Ta(110)", "note": "On the lowest proposed path DFT couldn't converge this step's saddle, so the barrier is only an estimate, which may be too high or too low. Ta(CH3)3Cl2* is taken as it lands from the gas, with no full bond from its Ta to the slab. A form with one may be much lower, and may be the one in which it lands on another face. ", "r²SCAN+rVV10": 0.65, "optB88-vdW": 0.63, "RPBE": 1.07}, {"member": "TaSi₂(10-12)", "rev-vdW-DF2": 1.37, "r²SCAN+rVV10": 1.47, "optB88-vdW": 1.35, "RPBE": 1.15}, {"member": "ε-TaN(10-11)", "note": "On the lowest proposed path DFT couldn't converge this step's saddle, so the barrier is only an estimate, which may be too high or too low. ", "rev-vdW-DF2": 2.69, "r²SCAN+rVV10": 2.81, "optB88-vdW": 2.74, "RPBE": 2.58}]}]}